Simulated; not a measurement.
{"formula": "Y4GaSnN", "space_group": "Cmcm", "property": "orbital make-up of the electronic states", "method": {"name": "r²SCAN, with Löwdin's projections of the states", "program": "our DFT code", "known_error": "In our tests on 61 crystals, our DFT code and VASP agreed within 0.05 eV on a centre and 1 point on a share nine times in ten, but another choice of orbitals often changes a share by 10 to 60% of itself, and typically moves a centre by 0.1 eV, or by 0.3 for an early metal's d and 0.7 for a metal's p."}, "notes": ["Our DFT code projects the states on free atoms' orbitals, made orthogonal by Löwdin's method, and our own script averages over energy, so counts and shares are approximate.", "A shell's centre is the mean energy of the middle 80% of its filled states, over all its element's atoms, and its marks are the means around their 10% and 90% points. Its count includes its share of the bonds, so a formally empty shell has one too.", "What a shell has below the lowest energy that is counted, as in the 2s bands of N, O and F, is left out, so its count can be short.", "Energies are from the Fermi level, and states are counted down to −12 eV, or −17 for Ga 4s and Sn 5s. A shell may have gaps between its marks, so its centre is a mean and needn't be a level. Weight in a distant band can pull a mark far out, and the centre too.", "Densities of states are of both spins, and are converged to about 5%, except beside narrow peaks and in dips. Those at the Fermi level are averaged over about 0.1 eV, so beside a steep edge they take in its tail.", "The rest of the states lies in shells that aren't named, such as most elements' outer s, or in no orbital, as between the atoms. Most metals' empty p shells aren't projected on, so their neighbours' counts and shares take in part of that weight.", "The d shell of Y is wide enough to take in part of the neighbours' states, so its weight in the filled states and at the Fermi level can be too high.", "These states are calculated without spin–orbit coupling, which would split Sn 5p."], "caution": "The crystal's structure or ground state is in some doubt; see the notes after the results.", "structure": {"cell": {"a": 6.567, "b": 15.789, "c": 6.572}, "sites": [["Y", "4c", 0, 0.0797, 0.25], ["Y", "4c", 0, 0.4107, 0.25], ["Y", "8d", 0.25, 0.25, 0], ["Ga", "4c", 0, 0.885, 0.25], ["Sn", "4c", 0, 0.6079, 0.25], ["N", "4c", 0, 0.2526, 0.25]], "relaxed_in": "r²SCAN", "starting_structure": "a calculated one from the Alexandria database"}, "values": {"filled_shells": {"Y 4d": {"electrons_per_atom": 1.8, "centre_eV": -2.42, "lower_mark_eV": -5.7, "upper_mark_eV": -0.8}, "Ga 4s": {"electrons_per_atom": 1.2, "centre_eV": -6.14, "lower_mark_eV": -6.4, "upper_mark_eV": -4.6}, "Ga 4p": {"electrons_per_atom": 2.7, "centre_eV": -1.39, "lower_mark_eV": -2.9, "upper_mark_eV": -0.6}, "Sn 5s": {"electrons_per_atom": 1.3, "centre_eV": -7.71, "lower_mark_eV": -8.1, "upper_mark_eV": -6.1}, "Sn 5p": {"electrons_per_atom": 3.3, "centre_eV": -2.18, "lower_mark_eV": -3.3, "upper_mark_eV": -1.2}, "N 2p": {"electrons_per_atom": 4.1, "centre_eV": -3.94, "lower_mark_eV": -4.8, "upper_mark_eV": -2.7}}, "states_at_the_fermi_level_per_eV_per_atom": 0.1, "mean_states_per_eV_per_atom_in_ranges_from_the_fermi_level": {"−1.5 to 0 eV": 0.54, "−0.3 to 0 eV": 0.073, "0 to 0.3 eV": 0.39, "0 to 1.5 eV": 0.66}, "shares_at_the_fermi_level_percent": {"Y 4d": 78, "Ga 4p": 11, "Sn 5p": 4, "N 2p": 1, "Ga 4s": 1, "the rest": 5}, "states_at_the_fermi_level_per_eV_per_atom_of_its_element": {"Y 4d": 0.14, "Ga 4s": 0.005, "Ga 4p": 0.079, "Sn 5s": 0.003, "Sn 5p": 0.027, "N 2p": 0.009}}, "ground_state": {"method": "r²SCAN", "program": "our DFT code", "energy_above_hull_meV_per_atom": 54, "magnetic_order": "none"}, "notes_on_the_results": {"notes": ["Within 1.5 eV of the Fermi level the density of states, per eV and atom and averaged over about 0.1 eV, is highest (1.23) at −1.35 eV. It stays above half of that from −1.58 to −1.02 eV, which reaches beyond those 1.5 eV. Within 1.5 eV of the Fermi level it is lowest (0.066) at −0.10 eV.", "The remaining notes are on the crystal's structure and ground state.", "The ground state's bands, in r²SCAN, touch or overlap only slightly, and that functional can close a real gap."]}, "run_times": {"this_property": ["Our DFT code, r²SCAN single point with density of states (14 atoms, 6×6×6 k-mesh, 1,210-point k-mesh for the density of states): 64 s on 16 vCPUs (AMD EPYC)."]}}